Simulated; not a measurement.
{"formula": "B3AsO6", "space_group": "C2/c", "property": "orbital make-up of the electronic states", "method": {"name": "r²SCAN, with Löwdin's projections of the states", "program": "our DFT code", "known_error": "In our tests on 61 crystals, our DFT code and VASP agreed within 0.05 eV on a centre and 1 point on a share nine times in ten, but another choice of orbitals often changes a share by 10 to 60% of itself, and typically moves a centre by 0.1 eV, or by 0.3 for an early metal's d and 0.7 for a metal's p."}, "notes": ["Our DFT code projects the states on free atoms' orbitals, made orthogonal by Löwdin's method, and our own script averages over energy, so counts and shares are approximate.", "A shell's centre is the mean energy of the middle 80% of its filled states, over all its element's atoms, and its marks are the means around their 10% and 90% points. Its count includes its share of the bonds, so a formally empty shell has one too.", "What a shell has below the lowest energy that is counted, as in the 2s bands of N, O and F, is left out, so its count can be short.", "Energies are from the valence-band top, and states are counted down to −12 eV, or −17 for As 4s. A shell may have gaps between its marks, so its centre is a mean and needn't be a level. Weight in a distant band can pull a mark far out, and the centre too.", "The shares of the highest filled and the lowest empty state are means over any states that are degenerate with them. Those within 0.3 eV can differ, since a flatter band nearby can outweigh that state.", "The rest of the states lies in shells that aren't named, such as most elements' outer s, or in no orbital, as between the atoms.", "The remaining notes are on the crystal's structure and ground state.", "The gap in r²SCAN is typically 20 to 30% too narrow, by our tests."], "values": {"filled_shells": {"B 2p": {"electrons_per_atom": 1.1, "centre_eV": -5.83, "lower_mark_eV": -8.5, "upper_mark_eV": -2.7}, "As 4s": {"electrons_per_atom": 1.6, "centre_eV": -7.05, "lower_mark_eV": -11.0, "upper_mark_eV": -0.7}, "As 4p": {"electrons_per_atom": 1.6, "centre_eV": -4.29, "lower_mark_eV": -7.5, "upper_mark_eV": -0.8}, "O 2p": {"electrons_per_atom": 4.9, "centre_eV": -3.71, "lower_mark_eV": -8.4, "upper_mark_eV": -0.9}}, "shares_within_0.3_eV_of_the_valence_band_top_percent": {"O 2p": 91, "As 4s": 4, "As 4p": 4, "B 2p": 1, "the rest": 1}, "shares_within_0.3_eV_of_the_conduction_band_bottom_percent": {"As 4p": 54, "B 2p": 27, "O 2p": 12, "the rest": 7}, "shares_of_the_highest_filled_state_percent": {"O 2p": 92, "As 4s": 4, "As 4p": 3, "the rest": 1}, "shares_of_the_lowest_empty_state_percent": {"As 4p": 55, "B 2p": 28, "O 2p": 10, "the rest": 6}}, "structure": {"cell": {"a": 9.871, "b": 8.315, "c": 6.233, "beta": 126.96}, "sites": [["B", "4e", 0, 0.2144, 0.25], ["B", "8f", 0.2106, 0.4255, 0.5658], ["As", "4e", 0, 0.7094, 0.25], ["O", "8f", 0.0757, 0.3224, 0.49], ["O", "8f", 0.1279, 0.1217, 0.2667], ["O", "8f", 0.1763, 0.4206, 0.9664]], "relaxed_in": "r²SCAN", "starting_structure": "a calculated one from the Open Quantum Materials Database"}, "ground_state": {"method": "r²SCAN", "program": "our DFT code", "energy_above_hull_meV_per_atom": 92, "magnetic_order": "none"}, "notes_on_the_results": {"notes": ["The remaining notes are on the crystal's structure and ground state.", "Another structure of this formula, one built by analogy in space group C2, lies 84 meV per atom below the crystal."]}, "run_times": {"this_property": ["Our DFT code, r²SCAN single point with density of states (20 atoms, 5×5×5 k-mesh, 1,100-point k-mesh for the density of states): 37 s on 16 vCPUs (Intel Xeon)."]}}